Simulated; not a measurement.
{"material": "amorphous Pr₀.₅Si₀.₅O₁.₀₇N₀.₄₆ on GaN", "family": "amorphous insulators on GaN and silicon carbide", "design": {"channel": "GaN", "host": "Si", "guest": "Pr", "share": 0.5, "nitrogen": 0.3}, "what": "one cell of amorphous Pr₀.₅Si₀.₅O₁.₀₇N₀.₄₆", "formula": "Pr21N19O45Si21", "method": "Quenched from the melt with the learned potential PET-MAD, which also gave the vibrations, and relaxed with its cell in r²SCAN (our DFT code). The gap with vibrations is from one snapshot, so its difference from the gap at rest is noisy. A gap is at Γ. It passes over one filled level for every 20 anions, and up to as many empty ones that are spread over fewer than ten atoms. The optical permittivity is from r²SCAN in VASP.", "check_against_measurements": {"summary": "Barriers for holes were compared with 18 photoemission values from three groups, mostly of simple oxides on GaN. A change of insulator within one group's values was 0.63 eV off, against 1.03 eV for predicting no change, but among the metal oxides alone it was hardly better than predicting no change. Barriers for electrons failed the same check (1.6 eV off, no better than no change), and oxynitrides, the interface's own dipole and the other properties are unchecked.", "properties": {"barrier for holes": {"bar": "missed, with an error in a change of 0.63 eV, where 0.5 was allowed and predicting no change gives 1.03", "least_change_taken_as_resolved": "0.65 eV"}}, "failed": {"barrier for electrons": "an error in a change of 1.63 eV, against a bar of 0.50 and 1.60 for predicting no change"}}, "known_limit": "Against 12 measured cases on GaN and SiC, ten of this method's conduction edges were within about 0.8 eV, as often high as low. MgO's was about 3 eV too low, and that of an oxide of Al and Ti 1.5 eV too high. So a change in the barrier for electrons between insulators was no better than predicting none. Where our DFT code holds a lanthanide's 4f shell in the core, it uses pslibrary's PAW files with an added f projector. That projector was set by agreement with VASP, so a repeat in VASP isn't wholly independent.", "caveats": ["The learned potential treated Pr as La. DFT has Pr with its 4f shell in the core, so the edges leave out any 4f levels.", "By our own rule, a cell is partly crystallised if its cations' strongest Bragg peak is over half a perfect crystal's. Glassy ones have 0.15 to 0.4 of it, and some lie between.", "The hybrid's gaps of these glasses can miss those of real films by about 2 eV either way. Silica's is 9.9 eV against a measured 8.9 (Afanas'ev and Stesmans, 2000), and MgO's barriers on GaN are 2.3 eV for holes and 0.1 for electrons, against a measured 1.2 and 2.8 (Supardan and colleagues, 2019)."], "quench_ps": 13.8, "partly_crystallised": false, "density_g_cm3": 4.682, "optical_permittivity_zz": 3.711, "gap_ev": {"r2scan": 3.505, "hse06": 4.34, "dielectric_dependent_pbe0": 5.227, "dielectric_dependent_pbe0_with_vibrations": 5.065}, "cations": {"Pr": {"anions_around": 6.667, "median_bond_angstrom": 2.499}, "Si": {"anions_around": 4.0, "median_bond_angstrom": 1.675}}, "largest_force_left_ev_angstrom": 0.045, "structure_from_learned_potential": {"lattice_angstrom": [[11.747, 0.0, 0.0], [0.0, 11.747, 0.0], [0.0, 0.0, 11.747]], "sites_fractional": [["Pr", 0.4902, 0.1135, 0.4613], ["O", 0.2534, 0.3912, 0.9244], ["O", 0.049, 0.2147, 0.9411], ["Pr", 0.9143, 0.0723, 0.9784], ["Si", 0.7316, 0.2378, 0.4612], ["O", 0.632, 0.3119, 0.3846], ["N", 0.9749, 0.4889, 0.31], ["Si", 0.7774, 0.2347, 0.7213], ["O", 0.1954, 0.0198, 0.7386], ["O", 0.592, 0.7136, 0.1493], ["O", 0.0973, 0.2763, 0.4764], ["O", 0.189, 0.6044, 0.3003], ["O", 0.8649, 0.7388, 0.6589], ["N", 0.2778, 0.8702, 0.1656], ["Si", 0.3217, 0.1651, 0.2237], ["Pr", 0.4846, 0.8765, 0.2359], ["Si", 0.1736, 0.9676, 0.1409], ["O", 0.3026, 0.6734, 0.5281], ["Pr", 0.5188, 0.1252, 0.7919], ["Si", 0.6339, 0.4574, 0.399], ["N", 0.0894, 0.3832, 0.097], ["Pr", 0.6382, 0.4769, 0.6566], ["Pr", 0.94, 0.411, 0.5275], ["Si", 0.2216, 0.2141, 0.4604], ["O", 0.9417, 0.7738, 0.069], ["O", 0.6189, 0.6161, 0.8296], ["O", 0.2884, 0.2127, 0.7138], ["Si", 0.4911, 0.6707, 0.842], ["N", 0.8832, 0.2599, 0.1034], ["O", 0.8824, 0.6837, 0.8729], ["N", 0.7135, 0.2674, 0.5983], ["O", 0.0591, 0.6722, 0.7436], ["Pr", 0.2253, 0.1182, 0.9206], ["Pr", 0.3121, 0.5019, 0.4358], ["N", 0.4288, 0.7559, 0.7356], ["Si", 0.1855, 0.4635, 0.0315], ["O", 0.7981, 0.679, 0.2421], ["N", 0.3426, 0.2839, 0.4992], ["N", 0.9318, 0.9803, 0.7929], ["Si", 0.0652, 0.5859, 0.3642], ["Pr", 0.026, 0.0998, 0.6386], ["O", 0.2588, 0.7961, 0.8869], ["Pr", 0.321, 0.7015, 0.0665], ["Pr", 0.9152, 0.8722, 0.2339], ["Si", 0.3753, 0.4576, 0.9547], ["Si", 0.7949, 0.988, 0.7526], ["O", 0.4167, 0.0486, 0.6388], ["Pr", 0.7167, 0.3926, 0.006], ["N", 0.2162, 0.0836, 0.5214], ["O", 0.5177, 0.4953, 0.4693], ["Si", 0.9881, 0.3178, 0.0134], ["Si", 0.7898, 0.9938, 0.4808], ["Pr", 0.2153, 0.8061, 0.359], ["O", 0.0948, 0.9599, 0.257], ["Pr", 0.2518, 0.6283, 0.7168], ["O", 0.7408, 0.3513, 0.805], ["N", 0.8838, 0.5107, 0.7074], ["O", 0.4842, 0.3118, 0.6943], ["O", 0.8489, 0.2687, 0.3903], ["O", 0.6604, 0.7159, 0.6111], ["N", 0.0959, 0.9797, 0.019], ["O", 0.4814, 0.9256, 0.4247], ["N", 0.7515, 0.9423, 0.6149], ["N", 0.9201, 0.2735, 0.7183], ["N", 0.7438, 0.4942, 0.484], ["O", 0.3979, 0.9798, 0.8588], ["N", 0.7334, 0.1145, 0.7926], ["O", 0.3813, 0.2725, 0.1584], ["O", 0.3179, 0.4926, 0.0842], ["Si", 0.2818, 0.0801, 0.6488], ["N", 0.6999, 0.0983, 0.4256], ["O", 0.0943, 0.5449, 0.4951], ["Si", 0.3562, 0.3198, 0.6406], ["Si", 0.924, 0.6431, 0.7483], ["O", 0.3912, 0.7349, 0.316], ["O", 0.6366, 0.5104, 0.2673], ["Si", 0.4738, 0.259, 0.0567], ["O", 0.7244, 0.8641, 0.8006], ["O", 0.7996, 0.0052, 0.1341], ["O", 0.755, 0.5625, 0.0507], ["O", 0.4883, 0.383, 0.9889], ["O", 0.916, 0.0478, 0.4944], ["O", 0.0152, 0.7201, 0.3626], ["O", 0.4229, 0.0884, 0.2723], ["Pr", 0.9448, 0.5794, 0.1067], ["Pr", 0.0221, 0.2997, 0.2734], ["O", 0.23, 0.2152, 0.3164], ["N", 0.3959, 0.5656, 0.8705], ["Si", 0.8899, 0.3963, 0.7945], ["N", 0.4825, 0.7756, 0.9485], ["Pr", 0.7092, 0.7364, 0.9754], ["O", 0.6024, 0.2334, 0.0953], ["Pr", 0.74, 0.1632, 0.2206], ["Pr", 0.4854, 0.7555, 0.5158], ["Si", 0.3891, 0.8432, 0.8517], ["Pr", 0.8164, 0.6816, 0.4491], ["N", 0.9227, 0.4165, 0.9311], ["O", 0.1397, 0.5922, 0.0062], ["O", 0.7939, 0.8847, 0.3961], ["O", 0.4251, 0.176, 0.9611], ["Pr", 0.0498, 0.8167, 0.8989], ["O", 0.6267, 0.7083, 0.3705], ["O", 0.3028, 0.447, 0.6452], ["Si", 0.7415, 0.8067, 0.671], ["Si", 0.6611, 0.6503, 0.2494], ["O", 0.2408, 0.0987, 0.1336]]}, "structure_after_r2scan": {"lattice_angstrom": [[11.486, 0.278, 0.357], [0.278, 11.77, 0.408], [0.357, 0.408, 11.928]], "sites_fractional": [["Pr", 0.4763, 0.1014, 0.4521], ["O", 0.2514, 0.4097, 0.9022], ["O", 0.0684, 0.2076, 0.9517], ["Pr", 0.9186, 0.0788, 0.9791], ["Si", 0.7246, 0.2527, 0.4671], ["O", 0.6195, 0.3399, 0.4109], ["N", 0.98, 0.4871, 0.3004], ["Si", 0.7879, 0.2403, 0.7258], ["O", 0.1973, 0.0161, 0.7486], ["O", 0.6056, 0.7404, 0.151], ["O", 0.0887, 0.2755, 0.4743], ["O", 0.1916, 0.6105, 0.2802], ["O", 0.857, 0.7354, 0.6587], ["N", 0.2793, 0.8665, 0.178], ["Si", 0.3158, 0.1589, 0.2179], ["Pr", 0.4724, 0.8719, 0.2463], ["Si", 0.1663, 0.9621, 0.1562], ["O", 0.2805, 0.6808, 0.538], ["Pr", 0.5227, 0.1165, 0.7853], ["Si", 0.6275, 0.4822, 0.4186], ["N", 0.0951, 0.3825, 0.0906], ["Pr", 0.6205, 0.4629, 0.6709], ["Pr", 0.9321, 0.4122, 0.5234], ["Si", 0.2206, 0.2191, 0.4616], ["O", 0.9178, 0.7649, 0.0594], ["O", 0.638, 0.6235, 0.8036], ["O", 0.2895, 0.2081, 0.7152], ["Si", 0.4986, 0.6569, 0.825], ["N", 0.8881, 0.2615, 0.1095], ["O", 0.8819, 0.6713, 0.8711], ["N", 0.7368, 0.2824, 0.6011], ["O", 0.0628, 0.6855, 0.74], ["Pr", 0.2356, 0.0844, 0.9281], ["Pr", 0.3117, 0.5175, 0.4353], ["N", 0.4206, 0.7514, 0.7345], ["Si", 0.1889, 0.4669, 0.0189], ["O", 0.8037, 0.6789, 0.2528], ["N", 0.3411, 0.2869, 0.4936], ["N", 0.9366, 0.9746, 0.8082], ["Si", 0.0648, 0.5818, 0.3487], ["Pr", 0.0266, 0.0958, 0.6349], ["O", 0.252, 0.7943, 0.9034], ["Pr", 0.303, 0.6969, 0.0831], ["Pr", 0.9128, 0.864, 0.2197], ["Si", 0.3854, 0.4485, 0.9263], ["Si", 0.8019, 0.9921, 0.7624], ["O", 0.4252, 0.0459, 0.6403], ["Pr", 0.7245, 0.3809, 0.0017], ["N", 0.222, 0.0893, 0.5326], ["O", 0.5087, 0.5236, 0.4954], ["Si", 0.001, 0.3133, 0.0156], ["Si", 0.8036, 0.0146, 0.4831], ["Pr", 0.2033, 0.7982, 0.3725], ["O", 0.0828, 0.95, 0.272], ["Pr", 0.2533, 0.615, 0.7213], ["O", 0.7477, 0.3548, 0.8047], ["N", 0.9136, 0.5095, 0.7027], ["O", 0.4844, 0.3019, 0.6813], ["O", 0.8383, 0.2828, 0.3808], ["O", 0.6544, 0.7757, 0.5952], ["N", 0.089, 0.9642, 0.0381], ["O", 0.4326, 0.9186, 0.4294], ["N", 0.7815, 0.9621, 0.6229], ["N", 0.935, 0.2674, 0.7226], ["N", 0.7375, 0.5166, 0.495], ["O", 0.4063, 0.9602, 0.8614], ["N", 0.7356, 0.1197, 0.798], ["O", 0.369, 0.2646, 0.1385], ["O", 0.3294, 0.4922, 0.0522], ["Si", 0.2857, 0.0796, 0.6565], ["N", 0.6915, 0.115, 0.4419], ["O", 0.0995, 0.5333, 0.4752], ["Si", 0.3533, 0.3155, 0.6328], ["Si", 0.9296, 0.6416, 0.7459], ["O", 0.3872, 0.7103, 0.331], ["O", 0.622, 0.5386, 0.2885], ["Si", 0.4781, 0.2409, 0.048], ["O", 0.7184, 0.8732, 0.8017], ["O", 0.8042, 0.0141, 0.1375], ["O", 0.7412, 0.5494, 0.0603], ["O", 0.4918, 0.3575, 0.9628], ["O", 0.9268, 0.0754, 0.4804], ["O", 0.0082, 0.7149, 0.3609], ["O", 0.4267, 0.0839, 0.2606], ["Pr", 0.9318, 0.5683, 0.1077], ["Pr", 0.0221, 0.2967, 0.2755], ["O", 0.2321, 0.2119, 0.3192], ["N", 0.433, 0.5317, 0.8201], ["Si", 0.9082, 0.3925, 0.7907], ["N", 0.4746, 0.7353, 0.9432], ["Pr", 0.6992, 0.7224, 0.966], ["O", 0.6047, 0.229, 0.1009], ["Pr", 0.7449, 0.1653, 0.2298], ["Pr", 0.4738, 0.749, 0.521], ["Si", 0.386, 0.8256, 0.8544], ["Pr", 0.8063, 0.7036, 0.4565], ["N", 0.9291, 0.4055, 0.926], ["O", 0.1353, 0.5981, 0.007], ["O", 0.809, 0.9108, 0.399], ["O", 0.4403, 0.147, 0.9673], ["Pr", 0.0409, 0.8077, 0.901], ["O", 0.6231, 0.7436, 0.3665], ["O", 0.2934, 0.4418, 0.6394], ["Si", 0.7437, 0.8274, 0.6708], ["Si", 0.6625, 0.6707, 0.2572], ["O", 0.2276, 0.0941, 0.144]]}, "run_times": ["r²SCAN and HSE06 on the channel's crystal in our DFT code (4 atoms): 11 s on 16 vCPUs (Intel Xeon).", "melt, quench and vibrations of the glass with PET-MAD, 6 runs (106 atoms): 2,339 to 2,824 s each on 4 vCPUs (AMD EPYC).", "r²SCAN relaxation of the glass in our DFT code, 6 runs (106 atoms): 173 to 941 s each on 16 vCPUs (AMD EPYC, Intel Xeon).", "levels of the glass in our DFT code, once with HSE06 and twice with dielectric-dependent PBE0, 6 runs (106 atoms): 170 to 222 s each on 16 vCPUs (AMD EPYC).", "melt and quench of the insulator on the channel with PET-MAD, 10 runs (287 atoms): 874 to 1,986 s each on 16 vCPUs (AMD EPYC, Intel Xeon).", "r²SCAN relaxation of the stack in our DFT code, 10 runs (377 atoms): 441 to 868 s each on 16 vCPUs (AMD EPYC)."]}